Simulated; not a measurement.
{"formula": "RbLuCdTe3", "space_group": "Cmcm", "property": "electric field gradients and quadrupole couplings", "method": {"name": "r²SCAN+rVV10", "program": "dft", "known_error": "In our tests on 74 crystals, 83 quadrupole couplings of various elements lay typically 10% from the measured ones, and within 25% four times in five, though small ones can be far off."}, "notes": ["The gradients are for atoms at rest. Vzz is the tensor's principal value of largest size. A coupling is the size of eQVzz/h, for the isotope's tabulated quadrupole moment Q (Stone, IAEA, INDC(NDS)-0833, 2021). A site's number counts its element's sites in the structure's order.", "Spin–orbit coupling is left out, which can move the gradients at and beside Lu and Te. In our tests it moved some heavy elements' by next to nothing, and Bi's in Bi₂Se₃ by over half.", "The remaining notes are on the crystal's structure and ground state.", "The gap in r²SCAN+rVV10 is typically 20 to 30% too narrow, by our tests.", "With spin–orbit coupling a gap in r²SCAN+rVV10 is usually too narrow, so it needn't be nearer the real one than the gap without."], "caution": "Some of these results are doubtful; see the notes after them.", "values": {"sites": {"Rb": {"Vzz_1e21_V_per_m2": 0.66, "asymmetry": 0.96, "Vzz_axis": "along a", "isotope": "87Rb", "quadrupole_coupling_size_MHz": 2.13, "highest_NQR_line_MHz": 1.22}, "Lu": {"Vzz_1e21_V_per_m2": 10.5, "asymmetry": 0.1, "isotope": "175Lu", "quadrupole_coupling_size_MHz": 883, "highest_NQR_line_MHz": 189}, "Cd": {"Vzz_1e21_V_per_m2": -4.77, "asymmetry": 0.62}, "Te1": {"Vzz_1e21_V_per_m2": -8.32, "asymmetry": 0.84}, "Te2": {"Vzz_1e21_V_per_m2": 21.7, "asymmetry": 0.24}}}, "structure": {"cell": {"a": 4.425, "b": 16.014, "c": 11.624}, "sites": [["Rb", "4c", 0, 0.2479, 0.25], ["Lu", "4a", 0, 0, 0], ["Cd", "4c", 0, 0.5404, 0.25], ["Te", "4c", 0, 0.93, 0.25], ["Te", "8f", 0, 0.3717, 0.5441]], "relaxed_in": "r²SCAN+rVV10", "starting_structure": "a calculated one from the Open Quantum Materials Database"}, "ground_state": {"method": "r²SCAN+rVV10", "program": "dft", "energy_above_hull_meV_per_atom": 7, "magnetic_order": "none"}, "notes_on_the_results": {"notes": ["Where the asymmetry is near 1, Vzz's sign and axis say little."]}, "run_times": {"this_property": ["r²SCAN+rVV10 single point with electric field gradients (12 atoms, 120 k-points): 61 s on 4 vCPUs (Intel Xeon)."]}}